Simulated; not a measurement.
{"material": "TiS on GaN(0001)", "family": "contacts to nitride semiconductors", "design": {"semiconductor": "GaN", "face": "(0001)", "contact": "TiS"}, "name": "TiS on GaN(0001)", "semiconductor": "GaN", "semiconductor_face": "(0001)", "contact": "TiS", "contact_structure": "relaxed from COD 9008918", "contact_space_group": "P6_3/mmc", "spin": "none, so any magnetic order is left out", "terminating_element": null, "segregated_element": null, "method": "Periodic cells of alternating semiconductor and contact, each with two interfaces and its own orientation of the contact, which takes the strain. The learned potential PET-MAD chose each cell's endings and arrangement. Our DFT code then relaxed all but the semiconductor's middle in r²SCAN (PAW, 480 eV). A barrier joins r²SCAN's Fermi level to the bulk's HSE06 band edges through the electrostatic potential in that middle, with spin–orbit coupling in the valence edge. It is the named face's, and the interface energy is the mean of that face's and the opposite one's. The interface energy is against the bulk semiconductor and the strained contact, whose strain energy is the learned potential's, at the chemical potentials given, which are in the middle of any range that is left free, and against the pure element for any added atoms. That with no reservoir has each cell at the potentials that favour it least, of those that the two crystals allow. A relaxation has settled once its forces are under 0.12 eV/Å and the next step promises under 0.03 eV, or once they are under 0.35 eV/Å and two steps have gained under 0.03 eV.", "check_against_measurements": {"summary": "This method failed its comparison with measurements on such contacts. Against published electron barriers of 13 contacts on GaN and AlN, it was 1.16 eV off (root mean square), though studies of n-type and p-type layers differ by more than that among themselves. Within one study, the difference between two contacts was 1.00 eV off, which is worse than the 0.42 eV of predicting none. AlGaN₂, BN, most compounds and interface energies are unchecked. That comparison came before the search was made to favour stoichiometric faces, and a rerun of most of its cases was still worse than predicting none. The calculated gaps of GaN and AlN are 3.15 and 5.61 eV, against a measured 3.43 (Liu et al., MRS Proceedings) and 6.02 (Physical Review B 82, 075208, 2010). So these values are this method's, and aren't known to be a real contact's.", "properties": {}}, "notes": ["on this polar face the barrier is rough, as the potential's slope in the semiconductor's middle is followed in a straight line to the face", "every interface is clean and at 0 K; the search lets the outer 3 to 4 Å of each crystal mix, which for a reactive metal can take up most or all of the contact, as that may be only 11 Å thick", "the search is short and can miss the lowest arrangement, and the barriers have no image lowering or band bending", "the k-mesh is shifted to leave out the zone's centre, so states at a band's very edge aren't sampled; a negative barrier means that the Fermi level lies in the band, and its size is rough", "VASP supplied the band edges' small steps from the k-mesh to the true extrema, and the spin–orbit shift", "in choosing the cells, any more or less N than a stoichiometric face has was priced at whichever end of the semiconductor's range of chemical potentials favours it least", "the search could add or remove outer atoms, so the element that meets the contact needn't be the one that usually ends this face"], "caution": "Some of these results are doubtful; see the notes after them.", "electron_barrier_eV": 0.09, "hole_barrier_eV": 3.06, "hse06_band_gap_eV": 3.15, "interface_energy_J_per_m2": -0.05, "interface_energy_with_no_reservoir_J_per_m2": 1.03, "values_are": "means over the cells", "cells_without_a_result": 0, "barrier_standard_error_eV": 0.27, "barrier_standard_error_is": "from the 0.27 eV by which such a contact's cells usually scatter", "chemical_potentials_against_the_elements_eV": {"Ga": -0.65, "N": -0.65, "Ti": -1.59, "S": -1.59}, "cells": [{"contact_face": "(0001)", "contact_strains_percent": [-2.4, -2.4], "area_angstrom2": 26.4, "formula": "Ga24N27S12Ti13", "electron_barrier_eV": 0.09, "hole_barrier_eV": 3.06, "interface_energy_J_per_m2": -0.05, "rough_electron_barrier_at_the_opposite_face_eV": 0.73, "k_mesh": [6, 6, 1], "largest_force_eV_per_angstrom": 0.024, "relaxation_settled": true, "thickest_mixed_layer_angstrom": 0.0, "contact_atoms": 25, "contact_atoms_over_3.6_angstrom_from_the_semiconductors": 15, "structure_from_the_learned_potential": {"lattice_angstrom": [[0.0, 5.523, 0.0], [-4.783, -2.761, 0.0], [-0.01, -1.847, 35.81]], "species": ["Ti", "Ti", "Ti", "S", "S", "S", "Ti", "N", "N", "N", "Ga", "Ga", "Ga", "N", "N", "N", "Ga", "Ga", "Ga", "N", "N", "N", "Ga", "Ga", "Ga", "N", "N", "N", "Ga", "Ga", "Ga", "N", "N", "N", "Ga", "Ga", "Ga", "N", "N", "N", "Ga", "Ga", "Ga", "N", "N", "N", "Ga", "Ga", "Ga", "N", "N", "N", "Ga", "Ga", "Ga", "N", "N", "N", "Ti", "Ti", "Ti", "S", "S", "S", "Ti", "Ti", "Ti", "S", "S", "S", "Ti", "Ti", "Ti", "S", "S", "S"], "cartesian_positions_angstrom": [[-4.775, 0.921, -15.07], [-1.589, 0.923, -15.046], [-3.182, -1.839, -15.046], [-3.171, 1.85, -13.549], [-4.776, -0.933, -13.549], [-1.599, -0.913, -13.549], [-4.782, 0.919, -11.848], [-3.292, 0.063, -10.728], [-1.482, 2.824, -10.729], [-4.778, 2.638, -10.727], [-3.07, 1.907, -10.034], [-1.703, -0.853, -10.033], [-4.778, -1.052, -10.032], [-1.612, -0.907, -8.107], [-4.78, -0.943, -8.107], [-3.164, 1.853, -8.108], [-4.779, 2.75, -7.448], [-3.197, 0.008, -7.448], [-1.58, 2.77, -7.447], [-3.191, 0.002, -5.515], [0.002, -0.004, -5.515], [-1.59, 2.765, -5.515], [0.001, 1.84, -4.86], [-1.594, -0.918, -4.86], [-3.185, 1.842, -4.86], [0.0, 1.841, -2.917], [-1.594, -0.92, -2.917], [-3.188, 1.841, -2.917], [-3.188, 0.0, -2.277], [0.0, 0.0, -2.277], [-1.594, 2.761, -2.277], [-3.188, 0.0, -0.32], [0.0, 0.0, -0.32], [-1.594, 2.761, -0.32], [0.0, 1.841, 0.32], [-1.594, -0.92, 0.32], [-3.188, 1.841, 0.32], [0.0, 1.841, 2.277], [-1.594, -0.92, 2.277], [-3.188, 1.841, 2.277], [-3.188, 0.0, 2.917], [0.0, 0.0, 2.917], [-1.594, 2.761, 2.917], [-3.19, -0.001, 4.885], [-0.001, -0.001, 4.885], [-1.596, 2.76, 4.885], [-0.001, 1.841, 5.496], [-1.595, -0.921, 5.496], [-3.19, 1.84, 5.496], [-3.192, 1.839, 7.472], [-0.003, 1.839, 7.472], [-1.597, -0.922, 7.472], [-1.597, 2.76, 8.074], [-0.003, -0.001, 8.074], [-3.192, -0.001, 8.074], [-1.597, 2.756, 10.055], [-0.003, 5.518, 10.055], [-3.191, -0.005, 10.055], [-1.595, 4.597, 10.871], [-0.0, 1.836, 10.871], [-3.189, 1.836, 10.871], [-3.193, -1.846, 12.638], [-1.599, 0.915, 12.638], [-0.005, 3.676, 12.638], [-0.005, 1.836, 14.217], [-3.194, 1.836, 14.218], [-1.6, 4.597, 14.218], [-3.194, -0.006, 15.859], [-0.005, 5.518, 15.859], [-1.598, 2.756, 15.86], [-3.192, 1.835, 17.481], [-0.004, 1.835, 17.485], [-1.598, 4.596, 17.481], [-1.602, 0.913, 19.089], [-3.188, 3.674, 19.089], [-0.004, 3.681, 19.09]]}, "structure_relaxed_in_r2scan": {"lattice_angstrom": [[0.0, 5.523, 0.0], [-4.783, -2.761, 0.0], [-0.01, -1.841, 35.808]], "species": ["Ti", "Ti", "Ti", "S", "S", "S", "Ti", "N", "N", "N", "Ga", "Ga", "Ga", "N", "N", "N", "Ga", "Ga", "Ga", "N", "N", "N", "Ga", "Ga", "Ga", "N", "N", "N", "Ga", "Ga", "Ga", "N", "N", "N", "Ga", "Ga", "Ga", "N", "N", "N", "Ga", "Ga", "Ga", "N", "N", "N", "Ga", "Ga", "Ga", "N", "N", "N", "Ga", "Ga", "Ga", "N", "N", "N", "Ti", "Ti", "Ti", "S", "S", "S", "Ti", "Ti", "Ti", "S", "S", "S", "Ti", "Ti", "Ti", "S", "S", "S"], "cartesian_positions_angstrom": [[-4.784, 0.922, -15.013], [-1.596, 0.921, -15.018], [-3.188, -1.838, -15.018], [-3.172, 1.853, -13.505], [-4.784, -0.938, -13.505], [-1.61, -0.91, -13.505], [-4.782, 0.92, -11.896], [-3.293, 0.061, -10.695], [-1.489, 2.822, -10.695], [-4.782, 2.64, -10.695], [-3.083, 1.902, -10.047], [-1.699, -0.859, -10.047], [-4.782, -1.042, -10.047], [-1.612, -0.91, -8.089], [-4.782, -0.941, -8.089], [-3.17, 1.852, -8.089], [-4.782, 2.75, -7.462], [-3.198, 0.006, -7.462], [-1.584, 2.767, -7.462], [-3.192, 0.002, -5.505], [0.0, -0.004, -5.505], [-1.59, 2.764, -5.505], [0.0, 1.839, -4.872], [-1.596, -0.919, -4.872], [-3.186, 1.842, -4.872], [0.0, 1.841, -2.917], [-1.594, -0.92, -2.917], [-3.188, 1.841, -2.917], [-3.188, 0.0, -2.277], [0.0, 0.0, -2.277], [-1.594, 2.761, -2.277], [-3.188, 0.0, -0.32], [0.0, 0.0, -0.32], [-1.594, 2.761, -0.32], [0.0, 1.841, 0.32], [-1.594, -0.92, 0.32], [-3.188, 1.841, 0.32], [0.0, 1.841, 2.277], [-1.594, -0.92, 2.277], [-3.188, 1.841, 2.277], [-3.188, 0.0, 2.917], [0.0, 0.0, 2.917], [-1.594, 2.761, 2.917], [-3.187, -0.001, 4.874], [0.001, -0.001, 4.874], [-1.593, 2.76, 4.874], [0.001, 1.839, 5.506], [-1.593, -0.922, 5.506], [-3.187, 1.839, 5.506], [-3.187, 1.839, 7.464], [0.002, 1.839, 7.464], [-1.593, -0.922, 7.464], [-1.593, 2.759, 8.1], [0.001, -0.002, 8.1], [-3.187, -0.002, 8.1], [-1.601, 2.762, 10.049], [-0.007, 5.523, 10.049], [-3.195, 0.001, 10.049], [-1.609, 4.608, 10.884], [-0.015, 1.847, 10.882], [-3.204, 1.846, 10.884], [-3.201, -1.838, 12.659], [-1.606, 0.924, 12.659], [-0.012, 3.684, 12.659], [-0.01, 1.842, 14.252], [-3.2, 1.844, 14.252], [-1.606, 4.604, 14.252], [-3.199, 0.002, 15.889], [-0.011, 5.524, 15.889], [-1.605, 2.763, 15.889], [-3.201, 1.842, 17.512], [-0.011, 1.843, 17.514], [-1.606, 4.605, 17.512], [-1.607, 0.922, 19.122], [-3.199, 3.683, 19.123], [-0.012, 3.685, 19.122]]}}], "notes_on_the_results": {"notes": ["in cell 1 the two interfaces together hold much more N than the semiconductor's formula gives, as the search could add and remove atoms; a real contact with less N to draw on could have another barrier", "at electron barriers under 0.29 eV the Fermi level is inside r²SCAN's own conduction band, whose electrons may hold the barrier up", "a negative interface energy may mean that the two crystals gain by reacting, or may come from where a free chemical potential was put in its range. The barrier is that of the arrangements found, and another search could give a different one", "the search could add or remove atoms at the chemical potentials given, as if from a reservoir, and the interface energy includes what that gained; had the two crystals been their only source, with pure elements left over, the same cells would give 1.03 J/m², or less if those elements reacted in turn"]}, "run_times": ["structure search with the learned potential PET-MAD, 2 runs (76 to 180 atoms): 515 to 980 s each on 16 vCPUs (AMD EPYC).", "r²SCAN relaxation in our DFT code (76 atoms): 121 s on 16 vCPUs (AMD EPYC).", "r²SCAN single point in our DFT code (76 atoms): 309 s on 16 vCPUs (Intel Xeon)."]}